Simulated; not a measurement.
{"formula": "CdSeO4", "space_group": "Pmn2_1", "property": "relaxed structure and formation energy", "method": {"name": "r²SCAN", "program": "dft", "known_error": "On oxides and halides in our tests, it missed measured formation enthalpies by 0.07 eV per atom and volumes by 1% on average. Its competing phases and elements may have used any of our builds. Put on one zero, their energies agreed within 0.13 meV per atom in nine of ten, but about one magnetic run in fifty ended in another state."}, "notes": ["A learned potential took the relaxation's first steps, and DFT finished it. No distortion of lower symmetry was looked for, except any that an order of spins or orbitals brings, so the crystal may be unstable against one.", "The hull is built from a list of measured and predicted phases of these elements, in the same method. Most of those were relaxed by a learned potential and then loosely by DFT, which in a few left the potential's cell as it was.", "A label such as O1 counts that element's sites, in the structure's order.", "The formation energy is relative to hcp Cd, trigonal Se and O₂ molecules.", "The relaxed crystal is itself among the listed phases, one from the Materials Project.", "The gap in r²SCAN is typically 20 to 30% too narrow, by our tests."], "structure": {"cell": {"a": 6.602, "b": 4.948, "c": 4.968}, "sites": [["Cd", "2a", 0, 0.1024, 0], ["Se", "2a", 0, 0.653, 0.4604], ["O", "2a", 0, 0.3308, 0.3901], ["O", "2a", 0, 0.6895, 0.7883], ["O", "4b", 0.1958, 0.8082, 0.3179]], "relaxed_in": "r²SCAN", "before_relaxation": {"source": "a calculated one from the Materials Cloud three-dimensional crystals database, as copied in the data set Massive Atomic Diversity", "space_group": "Pmn2_1", "cell": {"a": 6.565, "b": 4.947, "c": 4.977}, "sites": [["Cd", "2a", 0, 0.1018, 0], ["Se", "2a", 0, 0.6527, 0.4583], ["O", "2a", 0, 0.3274, 0.3895], ["O", "2a", 0, 0.69, 0.788], ["O", "4b", 0.1979, 0.8091, 0.3122]]}}, "values": {"formation_energy_eV_per_atom": -0.984, "energy_above_hull_meV_per_atom": 8, "cohesive_energy_eV_per_atom": 3.48, "band_gap_eV": 2.96, "gap_is_direct": false, "least_direct_gap_eV": 3.14, "density_g_per_cm3": 5.23, "volume_Å3_per_atom": 13.52, "magnetic_order": "none", "dimensions_of_bonding": 3, "is_polar": true, "nearest_neighbours_Å": {"Se–O": 1.63, "Cd–O": 2.24}, "neighbours": {"Cd": "6 O at 2.24 to 2.51 Å", "Se": "4 O (1 at 1.63, 1 at 1.64 and 2 at 1.66 Å) [SeO₄ tetrahedron, angles 102 to 112°]", "O1": "1 Se at 1.63 Å and 1 Cd at 2.24 Å (Se–O–Cd 133°)", "O2": "1 Se at 1.64 Å and 1 Cd at 2.30 Å (Se–O–Cd 124°)", "O3": "1 Se at 1.66 Å and 2 Cd at 2.25 and 2.51 Å"}, "lowest_mixture_of_other_formulas": [{"formula": "Cd3(SeO3)2(SeO4)", "space_group": "P2_1", "share_of_atoms": 0.889, "formation_energy_eV_per_atom": -1.075, "structure_is_from": "the Materials Project"}, {"formula": "O2", "space_group": "C2/m", "share_of_atoms": 0.111, "formation_energy_eV_per_atom": -0.028, "structure_is_from": "the Materials Project"}], "energy_above_that_mixture_meV_per_atom": -25}, "measured": ["Measured on CdSeO4 (phase not stated): formation enthalpy -151.3 kcal/mol (298 K).", "Measured on CdSeO4 (phase not stated): formation enthalpy -633 kJ/mol (single crystal, 298 K)."], "notes_on_the_results": {"notes": ["Through its 6 O, Cd shares an edge with 1 Se, and corners with 4 Cd (Cd–O–Cd 127°) and 4 Se. Through its 4 O, Se shares an edge with 1 Cd, and corners with 4 Cd.", "The crystal lies 8 meV per atom above another structure of this formula, one from the Materials Project in space group Cmcm. That structure has a formation energy of −0.992 eV per atom and 14.3 Å³ per atom, and is listed with 12 atoms in its primitive cell. On its own mesh of k-points, that structure's gap is 2.7 eV in r²SCAN.", "No moments survive from a start with parallel spins.", "The band gap is indirect, from the zone-boundary point k = (0, 0.5, 0) to Γ. The least direct gap lies at Γ. Here k is in the reciprocal axes of the conventional cell."]}, "run_times": {"relaxation_and_ground_state": ["r²SCAN single point, 2 runs (12 atoms): 17 s (72 k-points, spin-polarised) and 22 s (240 k-points) on 4 vCPUs (AMD EPYC).", "r²SCAN relaxation (12 atoms, 72 k-points, 5 steps): 20 s on 4 vCPUs (AMD EPYC).", "r²SCAN single point with band energies, 2 runs (12 atoms, 72 k-points): 13 s (bands at 18 k-points) and 30 s (bands at 102 k-points) on 4 vCPUs (AMD EPYC).", "Together these used 6.8 vCPU-minutes."]}}